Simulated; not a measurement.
{"layers_of": "C", "formula": "C", "series": "Only the coverage changes.", "face": "CoSi(100)", "about": "Part of a network of reactions for the thermal atomic layer deposition of CoSi on itself. The slab was cut from the crystal at rev-vdW-DF2's lattice (a = 4.419 Å), and is 7.5 Å thick, with its lowest 50% of atoms held and Co and Si outermost. In rev-vdW-DF2 it had the lowest surface energy, by only 1 to 3%, of 29 endings of 6 low-index faces that aren't polar, each in its smallest cell, at chemical potentials midway between those of the film's equilibria with its two neighbouring solids. In rev-vdW-DF2's tests of this slab with Cl, CO and an adatom, a finer k-mesh than the energies' moved an energy of adsorption by up to 0.008 eV (0.5%), a wider cell (where the site was the same) by 0.005 eV (0.3%), and more held layers by 0.01 eV (0.7%), where the percentages are of those energies' mean size. The clean slab has no moment in rev-vdW-DF2, but r²SCAN+rVV10 has a magnetic state that is 20 meV an atom lower, which isn't used.", "method": "Plane-wave PAW DFT in our DFT code. rev-vdW-DF2 made the structures and vibrations, from starts that learned potentials proposed, and r²SCAN+rVV10, optB88-vdW and RPBE are single points on those structures. optB88-vdW is close kin to rev-vdW-DF2, so their agreement shows little. RPBE has no dispersion, so it binds large fragments too weakly, to the slab and to each other. A star marks what is adsorbed. Energies are electronic, with no zero-point energy unless they say so. PET-MAD ran with D3 dispersion. The slab is Co48Si48, with its lowest 48 atoms held, in a cell of 1.17 nm² by 22.5 Å, with a dipole correction. Its k-mesh is 2×2 shifted for structures and 3×3 for energies, which are extrapolated from a Gaussian smearing of 0.2 eV. Each energy had a search for lower electronic states. rev-vdW-DF2's also tested for a magnet, and the other methods have spin only where it found one. Each layer is the lowest that was found with every copy whole and touching the slab, and with no atom of the slab over about 1.8 Å from its site. It has to repeat with the cell, so an order that doesn't fit is missed. Copies may not come within bonding distance, of about 1.25 single bonds, except by metal, Si or B atoms, or as bare P. Nothing here tests a layer against breaking up, or against a compound of the film.", "known_errors": ["Against 9 binding energies of H, O and small molecules on Ru, Rh and Ir, derived from measurements, the mean absolute error was 0.33 eV (29% of the mean size) in rev-vdW-DF2, 0.49 (43%) in r²SCAN+rVV10, 0.33 (29%) in optB88-vdW and 0.29 (25%) in RPBE. In rev-vdW-DF2, all of them were too strong. RPBE's error is mostly that of NH₃ and two alkanes, which it binds too weakly or not at all. In rev-vdW-DF2, 7 differences between them of over 0.2 eV (0.61 on average) were 25% off, and 100% had the right sign. So rev-vdW-DF2 missed our pass mark (0.2 eV and 25%, with differences under 50% off and 85% right in sign). Trends between faces are barely tested. No measured case had a halogen, a precursor or a large ligand, or was on Mo or a compound.", "Against the 7 densest layers seen in vacuum on Ru and Rh, the mean absolute error was 0.10 of a layer (17% of the mean size) in rev-vdW-DF2, 0.14 (23%) in r²SCAN+rVV10, 0.10 (17%) in optB88-vdW and 0.08 (14%) in RPBE. Ours end where one more molecule binds by under 30 kT, partly at assumed temperatures, and Cl's and Br's were 56% and 31% too dense in rev-vdW-DF2, though slow sticking may limit the measured ones. Against 2 measured falls of binding with coverage on Ru, the mean absolute error was 0.18 eV (41% of the mean size) in rev-vdW-DF2, 0.15 (34%) in r²SCAN+rVV10, 0.18 (40%) in optB88-vdW and 0.07 (16%) in RPBE. So rev-vdW-DF2 met our pass mark (20% in the layers, and 0.2 eV and 50% in the falls). No measured case was of a large ligand, or on Mo or a compound.", "For 42 random fragments and faces, a search twice as long from another seed differed by 0.010 eV a copy on average over 216 counts (4% of their mean change with coverage), and 0.24 at worst, where no atom of the slab had moved by over 0.8 Å. Where one had, it was 0.037 eV a copy on average over 69 counts (11% of their mean change with coverage), and 0.23 at worst.", "In 54 random cases with no spin in the narrower cells, VASP's r²SCAN+rVV10 gave the changes in a copy's mean energy with coverage within 0.011 eV of this program's on average (2.4% of their mean size), and 0.05 eV at worst."], "search": "At each count the learned potential PET-MAD began 64 to 96 relaxations, of ordered and random arrangements and of changes to the lowest. Another learned potential also ranked the lowest, with short anneals. DFT relaxed up to 4 of each count, and a lower one may exist.", "reaction": "CH4(g) → C* + 2 H2(g)", "how_to_read": "A further copy's energy is the mean for those added since the row before. Structures have z from the clean slab's highest atom. Only the last listed copy vibrates, with everything else still, and it needn't be a typical one.", "clean_face_in_rev-vdW-DF2": {"sides_Å": [[12.5, 0.0], [-3.12, 9.37]], "repeats_of_its_smallest_cell": 6, "work_function_eV": 4.79, "highest_atoms_Å": "Si 7.82 3.70 -2.17; Si 10.94 0.57 -2.17; Si 1.57 3.70 -2.17; Si 4.69 0.57 -2.17; Si 4.69 6.82 -2.17; Si -1.56 6.82 -2.17; Co 5.61 4.66 -2.16; Co 8.74 1.54 -2.16; Co -0.64 4.66 -2.16; Co 2.48 1.54 -2.16; Co 2.48 7.79 -2.16; Co 8.73 7.79 -2.16; Co 4.73 2.49 -0.87; Co 4.74 8.74 -0.87; Co 10.98 2.49 -0.86; Co -1.52 8.74 -0.87; Co 1.61 5.62 -0.87; Co 7.86 5.61 -0.87; Si 6.86 1.55 -0.64; Si 6.86 7.79 -0.64; Si 0.61 1.55 -0.64; Si 0.61 7.80 -0.64; Si 3.73 4.67 -0.64; Si 9.98 4.67 -0.64; Si 6.35 4.07 0.00; Si 9.47 0.95 0.00; Si 0.10 4.08 0.00; Si 3.22 0.95 0.00; Si 3.22 7.20 0.00; Si 9.47 7.20 0.00; Co 8.46 3.07 -0.07; Co 8.46 9.32 -0.07; Co 2.21 3.08 -0.07; Co 2.21 9.33 -0.07; Co 5.34 6.20 -0.07; Co -0.91 6.20 -0.07"}, "layers": [{"copies": 1, "per_nm²": 0.9, "each_further_copy_eV": {"rev-vdW-DF2": 2.56, "r²SCAN+rVV10": 2.78, "optB88-vdW": 2.52, "RPBE": 3.09, "range": "0.57 eV, 21% of their mean size (0.26 eV without RPBE)", "signs": "agree"}, "in_rev-vdW-DF2": {"copies_by_their_bonds": {"C to 3 Co and 2 Si": 1}, "bonds_to_the_slab_Å": {"C–Co": "1.96 to 2.08", "C–Si": "1.81 to 1.83"}, "copies_under_a_slab_atom": 1, "mean_bader_charge_e": -1.89, "work_function_eV": 4.81, "largest_move_of_a_slab_atom_Å": 0.82, "the_last_copy's_wavenumbers_cm-1": "314 521 862", "structure_Å": "C -1.02 4.24 -0.13"}}, {"copies": 4, "per_nm²": 3.4, "mean_of_all_copies_eV": {"rev-vdW-DF2": 2.55, "r²SCAN+rVV10": 2.78, "optB88-vdW": 2.51, "RPBE": 3.09}, "in_rev-vdW-DF2": {"copies_by_their_bonds": {"C to 3 Co and 2 Si": 4}, "bonds_to_the_slab_Å": {"C–Co": "1.92 to 2.12", "C–Si": "1.80 to 1.86"}, "to_the_nearest_other_copy_Å": "4.31 to 4.42", "copies_under_a_slab_atom": 4, "mean_bader_charge_e": -1.85, "work_function_eV": 4.78, "largest_move_of_a_slab_atom_Å": 0.96, "the_last_copy's_wavenumbers_cm-1": "286 559 877", "structure_Å": "C 2.19 1.06 -0.18; C 2.09 7.37 -0.14; C -1.02 4.28 -0.11; C 8.37 1.14 -0.11"}}, {"copies": 6, "per_nm²": 5.1, "mean_of_all_copies_eV": {"rev-vdW-DF2": 2.55, "r²SCAN+rVV10": 2.77, "optB88-vdW": 2.52, "RPBE": 2.96}, "in_rev-vdW-DF2": {"copies_by_their_bonds": {"C to 2 Co and 1 Si": 2, "C to 3 Co and 2 Si": 2, "C to 2 Co and 2 Si": 2}, "bonds_to_the_slab_Å": {"C–Co": "1.78 to 2.06", "C–Si": "1.84 to 1.86"}, "to_the_nearest_other_copy_Å": "2.83 to 3.31", "copies_under_a_slab_atom": 2, "mean_bader_charge_e": -1.56, "work_function_eV": 4.93, "largest_move_of_a_slab_atom_Å": 1.15, "the_last_copy_is_bonded": "C to 2 Co and 2 Si", "the_last_copy's_wavenumbers_cm-1": "435 438 802", "structure_Å": "C 1.02 4.14 0.46; C 7.27 4.14 0.46; C 2.24 1.12 -0.13; C 8.49 1.12 -0.13; C 4.11 2.92 0.97; C 10.36 2.92 0.97"}}, {"copies": 8, "per_nm²": 6.8, "mean_of_all_copies_eV": {"rev-vdW-DF2": 2.55, "r²SCAN+rVV10": 2.75, "optB88-vdW": 2.52, "RPBE": 2.95}, "in_rev-vdW-DF2": {"copies_by_their_bonds": {"C to 2 Co and 2 Si": 4, "C to 3 Co and 2 Si": 2, "C to 2 Co and 1 Si": 1, "C to 3 Co and 1 Si": 1}, "bonds_to_the_slab_Å": {"C–Co": "1.74 to 2.11", "C–Si": "1.82 to 2.30"}, "to_the_nearest_other_copy_Å": "2.81 to 3.46", "copies_under_a_slab_atom": 2, "mean_bader_charge_e": -1.56, "work_function_eV": 4.91, "largest_move_of_a_slab_atom_Å": 1.31, "the_last_copy_is_bonded": "C to 3 Co and 1 Si", "the_last_copy's_wavenumbers_cm-1": "463 643 691", "structure_Å": "C 4.06 6.69 0.53; C 7.28 0.36 0.39; C 10.38 0.99 0.58; C 4.10 2.90 1.01; C -0.89 4.20 -0.06; C 2.29 1.08 -0.17; C 0.91 6.13 0.91; C 7.07 5.00 0.60"}}, {"copies": 10, "per_nm²": 8.5, "mean_of_all_copies_eV": {"rev-vdW-DF2": 2.6, "r²SCAN+rVV10": 2.81, "optB88-vdW": 2.58, "RPBE": 3.01}, "in_rev-vdW-DF2": {"copies_by_their_bonds": {"C to 2 Co and 2 Si": 4, "C to 3 Co and 2 Si": 2, "C to 2 Co and 1 Si": 1, "C to 4 Co and 1 Si": 1, "C to 3 Co and 1 Si": 1, "C to 1 Co and 3 Si": 1}, "bonds_to_the_slab_Å": {"C–Co": "1.76 to 2.14", "C–Si": "1.81 to 2.23"}, "to_the_nearest_other_copy_Å": "2.71 to 3.56", "copies_under_a_slab_atom": 3, "mean_bader_charge_e": -1.61, "work_function_eV": 4.83, "largest_move_of_a_slab_atom_Å": 1.32, "the_last_copy_is_bonded": "C to 1 Co and 3 Si", "the_last_copy's_wavenumbers_cm-1": "425 517 825", "structure_Å": "C -1.94 7.41 0.65; C 4.03 6.45 0.63; C 7.20 0.20 0.47; C 9.61 1.77 0.01; C 4.06 2.79 1.05; C -0.83 4.34 -0.12; C 2.20 1.03 -0.14; C 0.97 6.02 1.03; C 7.14 4.72 0.53; C 10.38 -0.89 0.93"}}, {"copies": 12, "per_nm²": 10.2, "mean_of_all_copies_eV": {"rev-vdW-DF2": 2.64, "r²SCAN+rVV10": 2.86, "optB88-vdW": 2.62, "RPBE": 3.03}, "in_rev-vdW-DF2": {"copies_by_their_bonds": {"C to 3 Co and 1 Si": 2, "C to 2 Co and 2 Si": 2, "C to 3 Co and 2 Si": 2, "C to 4 Co and 2 Si": 2, "C to 1 Co and 3 Si": 2, "C to 2 Co and 1 Si": 1, "C to 2 Co and 3 Si": 1}, "bonds_to_the_slab_Å": {"C–Co": "1.74 to 2.30", "C–Si": "1.82 to 2.42"}, "to_the_nearest_other_copy_Å": "2.60 to 2.99", "copies_under_a_slab_atom": 6, "mean_bader_charge_e": -1.55, "work_function_eV": 4.64, "largest_move_of_a_slab_atom_Å": 1.69, "the_last_copy_is_bonded": "C to 3 Co and 2 Si", "the_last_copy's_wavenumbers_cm-1": "381 418 808", "structure_Å": "C -2.37 7.97 0.29; C 7.14 4.11 0.47; C 5.25 1.61 1.12; C 4.26 4.04 -0.06; C 2.78 1.28 -0.19; C 7.43 8.46 1.02; C 11.72 1.82 0.95; C 3.79 8.13 0.39; C 1.59 4.63 1.20; C 9.00 1.31 -0.26; C 1.29 8.14 1.08; C -0.78 4.67 -0.17"}}], "denser_layers": "With 13 copies PET-MAD's relaxations left no such layer: two copies came within bonding distance (32 starts). DFT didn't try that count. So the last row is where the search ended, and a real layer may saturate before or after it.", "doubts": ["Some of these results are doubtful; see the notes after them."], "notes_on_the_results": {"doubts": ["With 1, 4, 6, 8, 10, 12 in the cell, atoms of the slab move by up to 1.7 Å, which the listed structures don't show. So those energies include a lifting of atoms or a rebuilding of the face, which wasn't searched for itself. They can lie several eV a cell above the lowest, so no further copy's energy is listed between such a row and the next."]}, "run_times": ["a search for a fragment's layers with the learned potential PET-MAD (114 atoms): 2,884 s on 16 vCPUs (AMD EPYC).", "anneals by molecular dynamics, and relaxations with a learned potential, and not DFT, 6 runs (97 to 108 atoms): 58 to 159 s each on one shared H100.", "relaxations with a learned potential, and not DFT, 6 runs (97 to 108 atoms): 1 to 3 s each on one shared H100.", "rev-vdW-DF2 relaxation of a slab in our DFT code, 24 runs (96 to 108 atoms): 26 to 169 s each on 16 vCPUs (AMD EPYC).", "rev-vdW-DF2 single point on a slab in our DFT code, with a search for lower electronic states, 8 runs (96 to 108 atoms): 20 to 654 s each on 16 vCPUs (AMD EPYC).", "r²SCAN+rVV10 single point on a slab in our DFT code, with a search for lower electronic states, 7 runs (96 to 108 atoms): 140 to 211 s each on 16 vCPUs (AMD EPYC).", "optB88-vdW single point on a slab in our DFT code, with a search for lower electronic states, 7 runs (96 to 108 atoms): 38 to 81 s each on 16 vCPUs (AMD EPYC).", "RPBE single point on a slab in our DFT code, with a search for lower electronic states, 7 runs (96 to 108 atoms): 33 to 77 s each on 16 vCPUs (AMD EPYC).", "rev-vdW-DF2 force constants of an adsorbate by finite differences in our DFT code, 6 runs (97 to 108 atoms): 105 to 130 s each on 16 vCPUs (AMD EPYC)."]}